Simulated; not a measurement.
{"formula": "HNO3", "space_group": "P2_1/c", "property": "relaxed structure and formation energy", "method": {"name": "r²SCAN+rVV10", "program": "dft", "known_error": "On molecular and organic crystals with hydrogen in our tests, none with a Hubbard U, it put 14 formation energies 0.1 eV per atom below their measured enthalpies, and made volumes 5% too small, on average. Its competing phases and elements may have used any of our builds. Put on one zero, their energies agreed within 0.13 meV per atom in nine of ten, but about one magnetic run in fifty ended in another state."}, "notes": ["The hull is built from a list of measured and predicted phases of these elements, in the same method. Most of those were relaxed by a learned potential and then loosely by DFT, which in a few left the potential's cell as it was.", "The formation energy leaves out zero-point energy, which matters with so much hydrogen.", "The cohesive energy is relative to free atoms, and not to free molecules.", "A label such as N1 counts that element's sites, in the structure's order.", "The formation energy is relative to N₂ molecules, H₂ molecules and O₂ molecules.", "In a crystal of molecules, the gap in r²SCAN+rVV10 was typically 35 to 45% narrower than by G₀W₀ in our tests."], "caution": "Some of these results are doubtful; see the notes after them.", "structure": {"cell": {"a": 7.28, "b": 8.362, "c": 7.884, "beta": 122.47}, "sites": [["N", "4e", 0.0152, 0.2362, 0.2364], ["N", "4e", 0.4845, 0.0758, 0.7232], ["H", "4e", 0.0239, 0.039, 0.7524], ["H", "4e", 0.4934, 0.1997, 0.2179], ["O", "4e", 0.0851, 0.1174, 0.1988], ["O", "4e", 0.0949, 0.1243, 0.7168], ["O", "4e", 0.1135, 0.7396, 0.212], ["O", "4e", 0.3898, 0.583, 0.5972], ["O", "4e", 0.4041, 0.5455, 0.1228], ["O", "4e", 0.4208, 0.2122, 0.616]], "relaxed_in": "r²SCAN+rVV10", "before_relaxation": {"source": "a calculated one from the Materials Project", "space_group": "P2_1/c", "cell": {"a": 8.084, "b": 8.69, "c": 8.442, "beta": 121.43}, "sites": [["N", "4e", 0.0128, 0.2294, 0.2319], ["N", "4e", 0.4823, 0.0735, 0.7209], ["H", "4e", 0.0302, 0.0511, 0.7517], ["H", "4e", 0.4878, 0.2078, 0.196], ["O", "4e", 0.076, 0.1133, 0.1968], ["O", "4e", 0.0928, 0.1346, 0.7176], ["O", "4e", 0.1081, 0.7361, 0.2232], ["O", "4e", 0.4003, 0.5879, 0.6132], ["O", "4e", 0.4073, 0.5468, 0.1359], ["O", "4e", 0.4216, 0.2032, 0.6093]]}}, "values": {"formation_energy_eV_per_atom": -0.506, "energy_above_hull_meV_per_atom": 0, "cohesive_energy_eV_per_atom": 3.64, "band_gap_eV": 4.42, "gap_is_direct": true, "least_direct_gap_eV": 4.42, "density_g_per_cm3": 2.07, "volume_Å3_per_atom": 10.12, "magnetic_order": "none", "dimensions_of_bonding": 0, "is_polar": false, "nearest_neighbours_Å": {"H–O": 1.01, "N–O": 1.21}, "neighbours": {"N1 and N2": "3 O at 1.21 to 1.35 Å", "H1 and H2": "1 O at 1.01 Å, facing 1 O at 1.67 to 1.68 Å (O–H···O 174 to 176°)", "O1, O3, O4 and O5": "1 N at 1.21 to 1.22 Å", "O2 and O6": "1 H at 1.01 Å and 1 N at 1.35 Å"}, "lowest_mixture_of_other_formulas": [{"formula": "(H3O)NO3", "space_group": "Pna2_1", "share_of_atoms": 0.533, "formation_energy_eV_per_atom": -0.743, "structure_is_from": "the Materials Project"}, {"formula": "N2O4", "space_group": "Im-3", "share_of_atoms": 0.4, "formation_energy_eV_per_atom": -0.233, "structure_is_from": "the Materials Project"}, {"formula": "O2", "space_group": "C2/m", "share_of_atoms": 0.067, "formation_energy_eV_per_atom": -0.068, "structure_is_from": "the Materials Project"}], "energy_above_that_mixture_meV_per_atom": -12}, "measured": ["Measured: density 1.895 g/cm³ (single crystal, calculated from lattice constants, X-ray)."], "notes_on_the_results": {"notes": ["DFT reaches this structure both by itself and after a learned potential has taken the relaxation's first steps. No distortion of lower symmetry was looked for, except any that an order of spins or orbitals brings, so the crystal may be unstable against one.", "The strongest bonds, judged by their lengths, form separate HNO₃ groups, and the shortest contact between those is H–O at 1.67 Å. Between atoms other than H it is O–O at 2.67 Å.", "Another structure of this formula, one from the Materials Project in space group P2_1, is level with the crystal, and has nearly the same volume.", "The relaxed crystal is itself among the listed phases, one from the Materials Project, and the Materials Project or the COD lists a sample in its space group.", "No moments survive from a start with parallel spins.", "The band gap is direct, at Γ. The valence bands are as high at the zone-boundary point k = (0.5, 0, 0), to within 0.01 eV. Here k is in the reciprocal axes of the conventional cell."]}, "run_times": {"relaxation_and_ground_state": ["The learned potential PET-MAD, first guess at the structure, which DFT may not use (40 atoms): 25 s on 4 vCPUs (AMD EPYC).", "r²SCAN+rVV10 single point, 2 runs (40 atoms, spin-polarised): 11 s (20 k-points) and 12 s (3×3×3 k-mesh) on 16 vCPUs (AMD EPYC).", "r²SCAN+rVV10 relaxation, 4 runs (40 atoms): from 8 s (16 k-points, 4 steps) to 18 s (3×3×3 k-mesh, 11 steps) on 16 vCPUs (AMD EPYC), summing to 54 s.", "r²SCAN+rVV10 single point with band energies, 2 runs (40 atoms, 24 k-points): 8 s (bands at 24 k-points) and 14 s (bands at 70 k-points) on 16 vCPUs (AMD EPYC).", "Together these used 28 vCPU-minutes."]}}